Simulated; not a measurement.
{"formula": "Pd7Al2Si2", "space_group": "Imm2", "property": "Bader charges", "method": {"name": "r²SCAN, with Bader's analysis of the density", "program": "our DFT code", "known_error": "In our tests on over 100 crystals, our DFT code's and VASP's mean charges of an element differed by 0.01 e in the median, and by about 0.3 e at most, in perchlorates, where our DFT code's match a calculation with all the electrons."}, "notes": ["Sites are numbered by element in the order of the structure's list, and are given only where an element's atoms differ by 0.05 e or more.", "A Bader charge is not an oxidation state: in a salt it's usually smaller, and in an alloy it also counts how the atoms share the space.", "Our own script averages the atoms' charges, and gives any maximum of the density on a bond between two like atoms of a non-metal or metalloid to those atoms.", "Electrons between the atoms, as in an electride, count as an atom's unless the density has a maximum there."], "structure": {"cell": {"a": 3.792, "b": 11.701, "c": 7.223}, "sites": [["Pd", "2a", 0, 0, 0], ["Pd", "4d", 0, 0.1169, 0.3814], ["Pd", "4d", 0, 0.3229, 0.5917], ["Pd", "4d", 0, 0.3659, 0.1853], ["Al", "4d", 0, 0.2221, 0.892], ["Si", "2a", 0, 0, 0.6608], ["Si", "2b", 0, 0.5, 0.7473]], "relaxed_in": "r²SCAN", "starting_structure": "a calculated one from the Alexandria database"}, "values": {"mean_charges_e": {"Pd": -0.77, "Al": 1.87, "Si": 0.83}, "charges_of_unlike_sites_e": {"Pd1": -0.44, "Pd2": -0.59, "Pd3": -1.19, "Pd4": -0.7}, "mean_basin_volumes_Å3": {"Pd": 18.0, "Al": 6.1, "Si": 11.0}}, "ground_state": {"method": "r²SCAN", "program": "our DFT code", "energy_above_hull_meV_per_atom": 65, "magnetic_order": "none"}, "run_times": {"this_property": ["Our DFT code, r²SCAN single point with Bader charges (11 atoms, 540 k-points): 58 s on 4 vCPUs (AMD EPYC)."]}}